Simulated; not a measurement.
{"formula": "Rb2Th(AsO4)2", "space_group": "P2_1/c", "property": "spin–orbit splittings at the band edges", "method": {"name": "r²SCAN with spin–orbit coupling", "program": "dft", "known_error": "In our tests on 11 semiconductors with no atom heavier than tellurium, r²SCAN's split-off energies were typically 5% under the measured ones (in Carrier and Wei, arXiv:cond-mat/0403409), while its gaps are usually too narrow, and its spin splittings have had only one test against measurement (Sakano et al., arXiv:1205.3005)."}, "notes": ["The bands, and so the gap, were made self-consistent with spin–orbit coupling, with no atom moved.", "The crystal has an inversion, which with time reversal keeps every level twofold, so no band's spins are split.", "Coordinates of k are in the reciprocal axes of the conventional cell.", "The remaining notes are on the crystal's structure and ground state.", "The gap in r²SCAN is typically 20 to 30% too narrow, by our tests."], "structure": {"cell": {"a": 8.052, "b": 11.46, "c": 10.131, "beta": 116.78}, "sites": [["Rb", "4e", 0.1486, 0.1259, 0.0486], ["Rb", "4e", 0.3347, 0.1144, 0.4568], ["Th", "4e", 0.2562, 0.6388, 0.2781], ["As", "4e", 0.0651, 0.6383, 0.8519], ["As", "4e", 0.4626, 0.6325, 0.6336], ["O", "4e", 0.0357, 0.0153, 0.7404], ["O", "4e", 0.0346, 0.2408, 0.2497], ["O", "4e", 0.0654, 0.6423, 0.019], ["O", "4e", 0.2367, 0.6066, 0.5153], ["O", "4e", 0.2829, 0.652, 0.8684], ["O", "4e", 0.4319, 0.02, 0.7494], ["O", "4e", 0.4515, 0.1453, 0.9907], ["O", "4e", 0.488, 0.7422, 0.2287]], "relaxed_in": "r²SCAN", "starting_structure": "a measured one from the Crystallography Open Database"}, "values": {"r²SCAN_gap_without_the_coupling_eV": 5.0, "r²SCAN_gap_with_the_coupling_eV": 4.98, "valence_top_at": "near k = (0.17, 0, 0.08)", "conduction_bottom_at": "Γ", "valence_spin_splitting_meV": 0, "valence_spin_splitting_coefficient_α_eV_Å": 0, "conduction_spin_splitting_meV": 0, "conduction_spin_splitting_coefficient_α_eV_Å": 0}, "ground_state": {"method": "r²SCAN", "program": "dft", "energy_above_hull_meV_per_atom": 0, "magnetic_order": "none"}, "notes_on_the_results": {"notes": ["Without the coupling, neither edge is a threefold level that lies clear of the other bands, so no split-off energy is given."]}, "run_times": {"this_property": ["r²SCAN+SOC single point with band energies (52 atoms, 12 k-points, with a search for the band edges over many further k-points): 67 s on 16 vCPUs (AMD EPYC)."]}}